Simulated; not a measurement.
{"formula": "Na2LiI3", "space_group": "Immm", "property": "orbital make-up of the electronic states", "method": {"name": "r²SCAN+rVV10, with Löwdin's projections of the states", "program": "our DFT code", "known_error": "In our tests on 61 crystals, our DFT code and VASP agreed within 0.05 eV on a centre and 1 point on a share nine times in ten, but another choice of orbitals often changes a share by 10 to 60% of itself, and typically moves a centre by 0.1 eV, or by 0.3 for an early metal's d and 0.7 for a metal's p."}, "notes": ["Our DFT code projects the states on free atoms' orbitals, made orthogonal by Löwdin's method, and our own script averages over energy, so counts and shares are approximate.", "A shell's centre is the mean energy of the middle 80% of its filled states, over all its element's atoms, and its marks are the means around their 10% and 90% points. Its count includes its share of the bonds, so a formally empty shell has one too.", "Energies are from the valence-band top, and states are counted down to −17 eV. A shell may have gaps between its marks, so its centre is a mean and needn't be a level. Weight in a distant band can pull a mark far out, and the centre too.", "The shares of the highest filled and the lowest empty state are means over any states that are degenerate with them. Those within 0.3 eV can differ, since a flatter band nearby can outweigh that state.", "These states are calculated without spin–orbit coupling, which would split I 5p.", "The remaining notes are on the crystal's structure and ground state.", "The gap of a halide in r²SCAN+rVV10 is typically 25 to 35% too narrow, by our tests.", "With spin–orbit coupling a gap in r²SCAN+rVV10 is usually too narrow, so it needn't be nearer the real one than the gap without."], "caution": "Some of these results are doubtful; see the notes after them.", "structure": {"cell": {"a": 4.401, "b": 6.295, "c": 13.296}, "sites": [["Na", "4i", 0, 0, 0.3311], ["Li", "2a", 0, 0, 0], ["I", "2d", 0.5, 0, 0.5], ["I", "4j", 0.5, 0, 0.1569]], "relaxed_in": "r²SCAN+rVV10", "starting_structure": "a calculated one from the Alexandria database"}, "values": {"filled_shells": {"I 5p": {"electrons_per_atom": 5.7, "centre_eV": -1.12, "lower_mark_eV": -2.2, "upper_mark_eV": -0.3}}, "shares_within_0.3_eV_of_the_valence_band_top_percent": {"I 5p": 99, "the rest": 1}, "shares_within_0.3_eV_of_the_conduction_band_bottom_percent": {"I 5p": 3, "the rest": 97}, "shares_of_the_highest_filled_state_percent": {"I 5p": 100}, "shares_of_the_lowest_empty_state_percent": {"the rest": 100}}, "ground_state": {"method": "r²SCAN+rVV10", "program": "our DFT code", "energy_above_hull_meV_per_atom": 10, "magnetic_order": "none"}, "notes_on_the_results": {"notes": ["The rest of the states lies in shells that aren't named, such as most elements' outer s, or in no orbital, as between the atoms. At the conduction-band bottom it is so large that the named shells are a poor description. Most metals' empty p shells aren't projected on, so their neighbours' counts and shares take in part of that weight."]}, "run_times": {"this_property": ["Our DFT code, r²SCAN+rVV10 single point with density of states (6 atoms, 6×6×6 k-mesh, 13×13×13 k-mesh for the density of states): 10 s on 16 vCPUs (AMD EPYC)."]}}